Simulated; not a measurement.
{"formula": "TiPdCd", "space_group": "P4/nmm", "property": "Bader charges", "method": {"name": "r²SCAN, with Bader's analysis of an all-electron density by linearised augmented plane waves (LAPW), on the structure that was relaxed by PAW", "program": "The DFT code, after a first analysis in the DFT code", "known_error": "LAPW is used since a first analysis by PAW showed a very flat density between the atoms. There a small change of the density can create, remove or multiply the electrons outside the atoms, and the DFT code warns that even a small error or strain can change an atom's charge by over 1 e. We give no figure for LAPW's own error, and these values are for one functional, one volume and one k-mesh, and for its default basis. A larger basis can still change or remove a faint maximum."}, "notes": ["A Bader charge is not an oxidation state: in a salt it's usually smaller, and in an alloy it also counts how the atoms share the space.", "Our own script averages the atoms' charges, and gives any maximum of the density on a bond between two like atoms of a non-metal or metalloid to those atoms.", "Electrons between the atoms, as in an electride, count as an atom's unless the density has a maximum there."], "values": {"mean_charges_e": {"Ti": 0.92, "Pd": -1.01, "Cd": 0.15}, "mean_basin_volumes_Å3": {"Ti": 12.2, "Pd": 20.0, "Cd": 19.2}, "electrons_outside_the_atoms_per_formula_unit": 0.06}, "structure": {"origin_choice": 2, "cell": {"a": 3.125, "c": 10.59}, "sites": [["Ti", "2c", 0.25, 0.25, 0.0814], ["Pd", "2c", 0.25, 0.25, 0.7789], ["Cd", "2c", 0.25, 0.25, 0.3956]], "relaxed_in": "r²SCAN", "starting_structure": "a calculated one from the Alexandria database"}, "ground_state": {"method": "r²SCAN", "program": "dft", "energy_above_hull_meV_per_atom": 0, "magnetic_order": "none"}, "notes_on_the_results": {"notes": ["The density has maxima away from the nuclei, whose 0.06 electrons per formula unit belong to no atom.", "Those maxima are faint: on the way to a nearby nucleus the density falls by at most 0.27%. The charges of a formula unit's atoms add up to the electrons outside the atoms, and so depend on them too.", "A run by PAW on the same build, with a cutoff of 700 eV, has 0.06 electrons per formula unit outside the atoms, and the same charges within 0.01 e."]}, "run_times": {"this_property": ["r²SCAN single point with Bader charges (6 atoms, 864 k-points): 28 s on 4 vCPUs (Intel Xeon).", "r²SCAN all-electron LAPW single point with Bader charges (6 atoms, 864 k-points): 85 s on 4 vCPUs (Intel Xeon).", "r²SCAN single point with Bader charges (6 atoms, 864 k-points, 700 eV cutoff): 31 s on 4 vCPUs (Intel Xeon).", "Together these used 9.6 vCPU-minutes."]}}